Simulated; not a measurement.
{"formula": "AgIr2S4", "space_group": "Fd-3m", "property": "Mössbauer parameters", "of": {"nucleus": "193Ir"}, "method": {"name": "r²SCAN", "program": "dft", "known_error": "These runs use's own PAW data, which differ from the ground state's."}, "notes": ["Spin–orbit coupling is left out, which can move the gradients at and beside Ir. In our tests it moved some heavy elements' by next to nothing, and Bi's in Bi₂Se₃ by over half."], "values": {"sites": {"Ir": {"isomer_shift_mm_per_s": -0.33, "quadrupole_splitting_mm_per_s": -1.86, "Vzz_1e21_V_per_m2": -12.0, "asymmetry": 0, "Vzz_axis": "along ⟨111⟩"}}}, "structure": {"origin_choice": 2, "cell": {"a": 10.127}, "sites": [["Ag", "8a", 0.125, 0.125, 0.125], ["Ir", "16d", 0.5, 0.5, 0.5], ["S", "32e", 0.2664, 0.2664, 0.2664]], "relaxed_in": "r²SCAN", "starting_structure": "a calculated one, made by putting other elements into a structure from the Materials Project or the Crystallography Open Database and relaxing it with the learned potential PET-OMat"}, "ground_state": {"method": "r²SCAN", "program": "dft", "energy_above_hull_meV_per_atom": 20, "magnetic_order": "none"}, "notes_on_the_results": {"notes": ["The parameters are for atoms at rest. Velocities are for the γ ray of 73 keV. The splitting has the sign of eQVzz, for the ground level's tabulated quadrupole moment Q of +751 mb (Stone, IAEA, INDC(NDS)-0833, 2021).", "By Löwdin's projections in the DFT code, Ir's d orbitals hold 7.79 electrons, and dxy + dx²−y² − (dxz + dyz)/2 − dz² is −0.01, with z along the axis of Vzz. These counts move charge from anions to cations, so they compare only between sites with like neighbours, and to about 0.03 electron. A positive imbalance makes Vzz more positive, but uneven p orbitals, which aren't counted, often outweigh it.", "The isomer shift is against Ir metal, from the density at the nucleus by a straight line that is fitted to the measured shifts of 7 sites. So few sites make the known error itself unsure, and five of them are complex ions, which we calculated in salts of our own choice."]}, "run_times": {"this_property": ["r²SCAN single point with electric field gradients (14 atoms, 9×9×9 k-mesh): 28 s on 4 vCPUs (Intel Xeon).", "r²SCAN single point with electric field gradients on a coarser k-mesh as a check (14 atoms, 7×7×7 k-mesh): 19 s on 4 vCPUs (Intel Xeon).", "r²SCAN single point (14 atoms, 7×7×7 k-mesh): 14 s on 4 vCPUs (AMD EPYC).", "Together these used 4.1 vCPU-minutes."]}}